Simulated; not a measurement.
{"material": "amorphous Si₅₉Al₄₁ oxynitride with 47% N", "family": "silicate glasses and oxynitrides", "design": {"base": "Si", "second": "Al", "second_percent": 41, "third": null, "third_percent": 0, "fourth": null, "fourth_percent": 0, "nitrogen": 47}, "nominal_atomic_percent": {"Al": 16.71, "N": 27.84, "O": 31.4, "Si": 24.05}, "method": "One cell of this glass, which learned potentials quenched from the melt and DFT then relaxed. One cell's values scatter about the glass's. Springs kept the hot anions from pairing. So fast a quench leaves more disorder than a real glass has, and the composition may really crystallise or unmix. VASP then calculated the cells in r²SCAN+rVV10 at one k-point, without spin. A cell counts as relaxed if no force is over 0.15 eV/Å. A learned potential proposes how the ions follow a strain or a field, and directions in which it slides are pinned. That can leave one cell's modulus a fifth too high. The moduli are Voigt's averages, an upper bound. Neighbours are counted within 1.32 times the cation's usual distance to its three nearest anions, and their means are over the cations. The mean bond length averages each kind of bond's median. The formation energy is from the elements' crystals and molecules, whose runs had their own cutoff and k-meshes, with no correction. The electrons' responses are plain r²SCAN's. The spectrum is of independent electrons on a finer mesh, with the empty bands raised by HSE06's shift. Tauc's line is fitted where α is 30,000 to 200,000 per cm, and no gap is given where it ends well below the cells' lowest transitions. The index is at 633 nm, from ε∞ in a finite field, with that spectrum's dispersion.", "check_against_measurements": {"summary": "Against measurements on dense films and bulk glasses of oxides and oxynitrides, this method's mean error, and its root-mean-square error in a change, were: density 1% low and 5% (45 cases); Young's modulus 18% low and 21% (29 cases); index 1% high and 3% (34 cases); dielectric constant κ 3% low and 37% (76 cases); Tauc gap 13% low and 23% (31 cases, and 1 with no value). Over amorphous materials of all sorts, they were 1% high and 2% for 50 bond lengths, and 1% high and 13% for 53 coordination numbers. No formation energy or thermal conductivity was compared.", "properties": {"density": {"bar": "met", "least_change_taken_as_resolved": "12%"}, "Young's modulus": {"bar": "missed, with an error in a change of 21% (23% among films), against a bar of 11% and 64% for predicting no change", "least_change_taken_as_resolved": "26%"}, "refractive index": {"bar": "missed, with an error in a change of 4.1% among films, against a bar of 3.5% and 19% for predicting no change", "least_change_taken_as_resolved": "7%"}, "dielectric constant κ": {"bar": "missed, with an error in a change of 37% (45% among films), against a bar of 15% and 90% for predicting no change", "least_change_taken_as_resolved": "57%"}, "Tauc gap": {"bar": "missed, with an error in a change of 23%, against a bar of 9% and 39% for predicting no change", "least_change_taken_as_resolved": "26%"}, "mean bond length": {"bar": "missed, with an error in a change of 2.7% among films, against a bar of 2% and 22% for predicting no change", "least_change_taken_as_resolved": "4%"}, "mean coordination number": {"bar": "missed, with an error in a change of 13% (15% among films), against a bar of 10% and 69% for predicting no change", "least_change_taken_as_resolved": "17%"}}}, "atoms_in_the_cell": {"Al": 17, "N": 27, "O": 31, "Si": 23}, "density_g_per_cm3": 2.722, "youngs_modulus_gpa": 149.877, "mean_coordination": 4.075, "mean_bond_length_angstrom": 1.759, "formation_energy_ev_per_atom": -2.08, "bulk_modulus_gpa": 116.237, "shear_modulus_gpa": 58.313, "failures": [], "structure_from_the_learned_potential": {"cubic_cell_side_angstrom": 10.656, "positions_angstrom": {"Al": [[4.651, 4.928, 1.767], [0.175, 2.429, 1.823], [10.569, 6.578, 0.002], [7.101, 7.032, 7.7], [4.163, 10.6, 9.163], [7.876, 5.046, 9.968], [9.296, 8.861, 1.431], [8.361, 1.063, 2.013], [10.375, 0.576, 7.549], [0.922, 3.21, 7.837], [2.926, 5.716, 3.632], [5.676, 8.889, 5.528], [2.779, 2.573, 2.531], [1.65, 9.235, 6.282], [2.324, 4.627, 0.355], [6.55, 9.546, 0.589], [1.386, 0.958, 4.792]], "N": [[1.266, 0.191, 0.177], [2.805, 9.579, 2.114], [4.316, 8.74, 4.292], [3.445, 8.83, 9.129], [5.622, 3.763, 2.889], [5.484, 8.975, 1.93], [2.879, 4.514, 2.225], [0.605, 1.885, 9.136], [8.415, 5.968, 6.655], [8.806, 8.677, 4.791], [1.735, 6.49, 10.542], [8.435, 3.414, 5.454], [8.529, 8.234, 7.782], [3.424, 1.611, 9.462], [3.754, 4.586, 4.926], [1.696, 2.827, 0.892], [4.248, 1.303, 2.2], [2.594, 2.908, 7.005], [9.574, 10.456, 9.083], [3.81, 6.413, 8.578], [8.638, 0.958, 3.837], [6.602, 10.494, 5.491], [6.554, 5.903, 9.122], [8.55, 5.757, 3.782], [4.853, 6.23, 3.055], [9.557, 3.34, 2.791], [5.648, 7.9, 7.031]], "O": [[10.243, 5.703, 1.482], [4.406, 4.99, 0.058], [7.244, 8.902, 9.844], [0.28, 8.27, 6.616], [0.079, 9.397, 2.16], [7.103, 1.825, 7.291], [8.398, 3.928, 8.317], [4.847, 3.835, 8.446], [8.096, 10.143, 1.288], [9.673, 1.486, 0.807], [1.805, 9.795, 4.56], [6.872, 1.762, 1.513], [7.923, 4.76, 1.021], [2.134, 7.264, 3.664], [0.191, 4.729, 7.416], [2.718, 2.156, 4.376], [4.94, 2.163, 5.785], [5.013, 0.22, 7.651], [9.824, 2.184, 7.223], [8.304, 7.722, 2.201], [3.02, 8.302, 6.605], [6.604, 7.783, 4.204], [9.69, 8.172, 10.48], [1.221, 0.277, 6.604], [2.289, 3.975, 9.273], [5.028, 10.472, 0.108], [9.278, 10.392, 6.324], [1.144, 1.076, 2.741], [9.46, 5.796, 9.404], [6.387, 5.141, 5.272], [0.145, 2.151, 4.892]], "Si": [[2.858, 7.327, 9.657], [9.356, 2.492, 4.3], [8.349, 2.796, 7.075], [3.506, 3.015, 5.595], [2.763, 8.761, 3.682], [4.985, 5.318, 9.155], [4.326, 10.255, 1.657], [4.122, 7.883, 7.696], [9.416, 5.25, 7.81], [10.43, 0.764, 10.127], [8.184, 7.453, 3.764], [8.021, 5.056, 5.271], [5.614, 2.232, 2.311], [8.741, 8.987, 9.243], [8.232, 10.385, 4.97], [1.319, 10.32, 1.769], [5.282, 7.89, 3.2], [9.033, 4.927, 2.254], [5.255, 4.87, 4.192], [3.428, 3.033, 8.492], [1.939, 1.709, 10.238], [9.406, 8.637, 6.411], [5.873, 1.017, 6.542]]}}, "structure_relaxed_by_dft": {"cubic_cell_side_angstrom": 10.647, "positions_angstrom": {"Al": [[4.655, 4.935, 1.765], [0.169, 2.42, 1.824], [10.555, 6.57, 10.647], [7.107, 7.019, 7.69], [4.163, 10.594, 9.156], [7.873, 5.014, 9.937], [9.284, 8.841, 1.437], [8.354, 1.054, 2.003], [10.367, 0.584, 7.543], [0.927, 3.203, 7.835], [2.921, 5.713, 3.621], [5.664, 8.886, 5.528], [2.788, 2.588, 2.526], [1.656, 9.245, 6.279], [2.315, 4.623, 0.36], [6.544, 9.539, 0.584], [1.384, 0.964, 4.775]], "N": [[1.253, 0.194, 0.186], [2.804, 9.576, 2.113], [4.314, 8.739, 4.285], [3.452, 8.825, 9.146], [5.626, 3.765, 2.895], [5.487, 8.977, 1.932], [2.893, 4.517, 2.213], [0.6, 1.88, 9.128], [8.416, 5.96, 6.638], [8.805, 8.663, 4.786], [1.729, 6.48, 10.535], [8.418, 3.402, 5.45], [8.543, 8.212, 7.779], [3.419, 1.608, 9.464], [3.74, 4.589, 4.927], [1.685, 2.829, 0.897], [4.242, 1.317, 2.193], [2.595, 2.889, 7.007], [9.555, 10.451, 9.07], [3.811, 6.412, 8.57], [8.632, 0.95, 3.826], [6.593, 10.49, 5.479], [6.555, 5.901, 9.111], [8.529, 5.74, 3.771], [4.851, 6.227, 3.064], [9.545, 3.335, 2.79], [5.658, 7.888, 7.023]], "O": [[10.227, 5.692, 1.476], [4.413, 4.992, 0.058], [7.234, 8.887, 9.833], [0.297, 8.259, 6.6], [0.079, 9.366, 2.164], [7.093, 1.816, 7.298], [8.389, 3.928, 8.318], [4.848, 3.827, 8.438], [8.094, 10.127, 1.284], [9.656, 1.489, 0.799], [1.81, 9.797, 4.557], [6.87, 1.763, 1.51], [7.915, 4.731, 1.001], [2.131, 7.261, 3.656], [0.201, 4.718, 7.401], [2.713, 2.166, 4.366], [4.942, 2.173, 5.773], [4.994, 0.218, 7.631], [9.809, 2.187, 7.225], [8.277, 7.708, 2.195], [3.047, 8.353, 6.619], [6.6, 7.784, 4.211], [9.685, 8.166, 10.471], [1.214, 0.288, 6.598], [2.282, 3.964, 9.273], [5.026, 10.469, 0.108], [9.268, 10.383, 6.324], [1.126, 1.066, 2.749], [9.458, 5.792, 9.388], [6.373, 5.122, 5.283], [0.141, 2.153, 4.894]], "Si": [[2.848, 7.321, 9.646], [9.345, 2.487, 4.296], [8.335, 2.792, 7.07], [3.501, 3.019, 5.593], [2.763, 8.758, 3.675], [4.989, 5.316, 9.141], [4.325, 10.255, 1.664], [4.142, 7.89, 7.703], [9.42, 5.252, 7.791], [10.415, 0.76, 10.115], [8.176, 7.439, 3.762], [8.007, 5.043, 5.267], [5.616, 2.236, 2.315], [8.733, 8.976, 9.233], [8.224, 10.375, 4.965], [1.31, 10.309, 1.779], [5.282, 7.886, 3.198], [9.013, 4.911, 2.248], [5.243, 4.866, 4.199], [3.429, 3.026, 8.491], [1.933, 1.712, 10.237], [9.408, 8.623, 6.406], [5.867, 1.017, 6.528]]}}, "run_times": ["melt and quench on the learned potential PET-MAD-S 1.6 (with VASP's single points, to correct its pressure), 2 runs (101 to 103 atoms): 4,541 to 4,815 s each on 4 vCPUs (AMD EPYC).", "r²SCAN+rVV10 relaxation in VASP, 6 runs (98 to 103 atoms): 208 to 480 s each on 16 vCPUs (AMD EPYC, Intel Xeon).", "r²SCAN response to a field in VASP, 4 runs (98 to 103 atoms): 492 to 886 s each on 16 vCPUs (AMD EPYC, Intel Xeon).", "r²SCAN+rVV10 force constants in VASP, 4 runs (98 to 103 atoms): 321 to 739 s each on 16 vCPUs (AMD EPYC, Intel Xeon).", "r²SCAN+rVV10 elastic constants in VASP, 6 runs (98 to 103 atoms): 546 to 1,036 s each on 16 vCPUs (AMD EPYC, Intel Xeon).", "HSE06 levels in VASP, 4 runs (98 to 103 atoms): 85 to 160 s each on 16 vCPUs (AMD EPYC, Intel Xeon).", "r²SCAN optical spectrum in VASP, 4 runs (98 to 103 atoms): 363 to 975 s each on 16 vCPUs (AMD EPYC).", "melt and quench on the learned potential PET-MAD-S 1.6, 4 runs (98 to 103 atoms): 4,893 to 6,686 s each on 4 vCPUs (AMD EPYC, Intel Xeon)."]}